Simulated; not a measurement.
{"material": "amorphous Si₅₇H₂₆N₁₇ at 2.243 g/cm³", "nominal_atomic_percent": {"H": 26.0, "N": 17.0, "Si": 57.0}, "how_its_cells_were_made": "Learned potentials (NEPs) cooled 6 melts of about 121 atoms (starting temperature 2800 to 3300 K) at 6.2 to 29 K/ps, at the stated density. Of several coolings of each, the amorphous one of lowest energy was annealed by the learned potential PET-MAD. The amorphous ones were 4 from NEP89 and 2 from the NEP fitted to PBEsol. VASP, in r²SCAN+rVV10 without spin, then relaxed each glass's atoms at 0 K. Springs hindered gas molecules from forming while it was hot. The density is an input. So fast a quench leaves far more dangling bonds than a real film has, and the composition may really crystallise or unmix.", "cell": "Number 4 of 6. One cell's values scatter about the glass's.", "atoms_in_the_cell": {"H": 32, "N": 20, "Si": 69}, "structure": {"method": "A learned potential's quench, last relaxed in r²SCAN+rVV10 by our DFT code.", "cubic_cell_side_angstrom": 11.855, "positions_angstrom": {"H": [[11.71, 9.84, 8.04], [11.15, 2.46, 10.43], [2.93, 7.15, 1.14], [1.54, 10.53, 2.95], [1.25, 3.51, 11.11], [10.54, 10.21, 4.92], [11.6, 9.91, 1.05], [8.79, 3.02, 2.16], [1.76, 5.27, 0.84], [11.66, 4.58, 9.86], [4.3, 3.44, 1.05], [0.26, 7.51, 1.9], [11.42, 7.98, 6.16], [10.93, 9.37, 2.95], [3.27, 7.73, 2.66], [1.95, 7.32, 11.36], [10.86, 5.51, 6.67], [10.67, 10.88, 10.98], [9.15, 4.79, 9.2], [5.24, 1.78, 4.77], [11.1, 0.97, 11.74], [11.83, 1.5, 8.27], [9.63, 6.85, 1.37], [3.89, 9.45, 10.09], [2.58, 1.85, 0.98], [10.05, 6.42, 5.36], [2.65, 5.78, 10.95], [1.02, 6.31, 5.3], [3.4, 0.12, 10.99], [1.22, 0.47, 0.07], [10.45, 6.21, 10.07], [5.89, 0.55, 0.35]], "N": [[9.85, 8.07, 8.5], [1.93, 9.86, 11.77], [3.05, 0.13, 4.85], [3.63, 6.55, 8.63], [4.75, 0.32, 2.64], [2.48, 10.56, 2.6], [1.31, 11.45, 9.5], [4.48, 10.13, 0.74], [1.98, 8.85, 9.24], [11.55, 8.45, 10.74], [10.99, 4.83, 7.42], [4.71, 11.45, 7.15], [6.92, 10.49, 1.91], [2.88, 7.95, 1.75], [2.41, 1.26, 7.44], [4.83, 9.68, 3.76], [0.72, 6.67, 8.68], [2.08, 10.41, 6.93], [1.67, 3.83, 8.42], [9.16, 9.27, 0.51]], "Si": [[7.78, 0.94, 7.48], [10.08, 2.17, 9.45], [7.11, 5.73, 7.36], [11.15, 4.73, 2.91], [9.28, 9.91, 5.65], [5.61, 1.66, 3.32], [1.33, 1.16, 8.8], [11.34, 0.81, 4.38], [9.42, 9.7, 7.94], [1.41, 8.56, 10.83], [7.67, 3.39, 7.04], [5.51, 11.36, 1.33], [6.48, 10.71, 9.99], [9.37, 0.0, 9.01], [7.77, 6.5, 10.72], [4.49, 8.75, 5.22], [11.54, 3.27, 4.66], [10.76, 9.61, 11.74], [8.54, 7.66, 0.72], [3.79, 11.1, 3.57], [2.41, 8.84, 6.22], [11.45, 7.99, 3.13], [8.03, 4.41, 11.83], [4.98, 9.41, 11.07], [3.31, 4.82, 3.72], [2.02, 11.44, 11.08], [8.12, 0.1, 11.0], [1.53, 4.63, 2.17], [3.09, 11.77, 6.59], [1.26, 10.15, 8.41], [4.52, 6.41, 5.12], [7.96, 2.43, 10.57], [11.13, 1.7, 1.18], [8.48, 10.75, 1.17], [7.11, 9.32, 8.27], [8.24, 7.3, 8.62], [2.0, 3.43, 5.07], [7.86, 1.16, 3.68], [5.83, 10.2, 6.5], [3.95, 5.85, 10.24], [2.63, 2.99, 7.2], [10.34, 1.96, 6.14], [6.36, 9.21, 2.98], [1.51, 2.21, 1.97], [4.73, 5.9, 7.43], [1.81, 1.28, 4.19], [11.11, 7.37, 9.45], [0.66, 7.76, 5.18], [9.67, 3.92, 8.06], [5.99, 2.41, 9.3], [2.22, 7.48, 8.25], [8.57, 2.97, 4.93], [6.37, 7.29, 1.62], [6.79, 5.01, 1.92], [4.93, 3.71, 2.39], [5.58, 7.17, 11.28], [4.78, 3.6, 7.71], [0.39, 4.96, 8.56], [4.28, 3.57, 10.19], [6.86, 6.36, 5.16], [9.74, 6.59, 3.9], [5.67, 0.33, 8.42], [2.05, 3.0, 9.97], [7.6, 11.5, 5.51], [2.93, 9.58, 1.28], [8.09, 4.94, 3.8], [8.02, 8.31, 4.46], [9.84, 3.66, 1.29], [9.82, 0.32, 2.58]]}}, "density": {"method": "It's an input.", "g_per_cm3": 2.24}, "pressure": {"method": "The static pressure at that density, in r²SCAN+rVV10 by our DFT code.", "known_error": "It was within 1.5 GPa of VASP's in 19 films. It depends on the quench, and isn't a prediction of a deposited film's stress.", "gpa": 2.6}, "thermal_conductivity": {"method": "Calculated by the harmonic theory of Allen and Feldman, in r²SCAN+rVV10 without spin, by our plane-wave PAW DFT code. That relaxed the cell's atoms again at its volume, to 0.003 eV/Å, and found its force constants by perturbation theory, at 500 eV and the k-point (¼, ¼, ¼). They were interpolated to 4×4×4 wavevectors. The long-ranged forces of the Born charges are left out in this cell, where the filled and empty levels at that k-point, which may be a defect's, lie within 0.5 eV, and the levels there are smeared by 0.05 eV. A mode's diffusivity sums its couplings to the others by the heat flux, and we gave that sum's delta function a Gaussian's standard deviation of 1.2 meV, which is four spacings of the lower half of the modes. The modes have Bose–Einstein statistics, and the structure is frozen at every temperature. Anharmonicity, the long free paths of sound waves, any electrons' heat and a film's interfaces are left out.", "known_error": "It failed its check, and can read far too low. For 17 films of silicon nitride, silicon and carbon at room temperature, it gave a median 0.7 of the measured value, and 0.4 to 1.0 for eight in ten. It told them apart no better than one constant does. Hydrogenated silicon came out at a third of the measured value, and a bulk diamond-like carbon at under a tenth. Three carbon films read 0.8 to 1.5 at room temperature, and 0.4 to 0.9 at 100 K.", "at_300_k_w_per_m_k": 0.64, "along_x_y_and_z_at_300_k_w_per_m_k": [0.645, 0.717, 0.558], "by_temperature_w_per_m_k": {"100 K": 0.353, "150 K": 0.477, "200 K": 0.555, "250 K": 0.606, "300 K": 0.64, "400 K": 0.681, "500 K": 0.703, "600 K": 0.717}}, "run_times": ["r²SCAN+rVV10 relaxation, perturbation theory and Allen–Feldman sums in our DFT code (121 atoms): 1,835 s on 16 vCPUs (Intel Xeon)."]}